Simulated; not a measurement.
{"formula": "K2NaTlAs2", "space_group": "Ibam", "property": "orbital make-up of the electronic states", "method": {"name": "r²SCAN+rVV10, with Löwdin's projections of the states", "program": "our DFT code", "known_error": "In our tests on 61 crystals, our DFT code and VASP agreed within 0.05 eV on a centre and 1 point on a share nine times in ten, but another choice of orbitals often changes a share by 10 to 60% of itself, and typically moves a centre by 0.1 eV, or by 0.3 for an early metal's d and 0.7 for a metal's p."}, "notes": ["Our DFT code projects the states on free atoms' orbitals, made orthogonal by Löwdin's method, and our own script averages over energy, so counts and shares are approximate.", "A shell's centre is the mean energy of the middle 80% of its filled states, over all its element's atoms, and its marks are the means around their 10% and 90% points. Its count includes its share of the bonds, so a formally empty shell has one too.", "Energies are from the valence-band top, and states are counted down to −17 eV. A shell may have gaps between its marks, so its centre is a mean and needn't be a level. Weight in a distant band can pull a mark far out, and the centre too.", "The shares of the highest filled and the lowest empty state are means over any states that are degenerate with them. Those within 0.3 eV can differ, since a flatter band nearby can outweigh that state.", "The rest of the states lies in shells that aren't named, such as most elements' outer s, or in no orbital, as between the atoms. At the lowest empty state it is so large that the named shells are a poor description. Most metals' empty p shells aren't projected on, so their neighbours' counts and shares take in part of that weight.", "These states are calculated without spin–orbit coupling, which would split Tl 6p.", "The remaining notes are on the crystal's structure and ground state.", "Without spin–orbit coupling, a narrow gap in r²SCAN+rVV10 of a compound of Sb, Te, Hg or Tl can be too wide as well as too narrow."], "values": {"filled_shells": {"K 3p": {"electrons_per_atom": 6.0, "centre_eV": -14.63, "lower_mark_eV": -14.7, "upper_mark_eV": -14.6}, "Tl 6s": {"electrons_per_atom": 1.3, "centre_eV": -6.29, "lower_mark_eV": -10.6, "upper_mark_eV": -5.4}, "Tl 6p": {"electrons_per_atom": 1.8, "centre_eV": null, "lower_mark_eV": null, "upper_mark_eV": -1.2}, "As 4s": {"electrons_per_atom": 1.7, "centre_eV": -9.54, "lower_mark_eV": -11.4, "upper_mark_eV": -6.4}, "As 4p": {"electrons_per_atom": 4.2, "centre_eV": -1.27, "lower_mark_eV": -3.8, "upper_mark_eV": -0.4}}, "shares_within_0.3_eV_of_the_valence_band_top_percent": {"As 4p": 94, "Tl 6p": 1, "the rest": 4}, "shares_within_0.3_eV_of_the_conduction_band_bottom_percent": {"As 4p": 48, "Tl 6s": 27, "As 4s": 2, "Tl 6p": 1, "the rest": 21}, "shares_of_the_highest_filled_state_percent": {"As 4p": 96, "the rest": 3}, "shares_of_the_lowest_empty_state_percent": {"As 4s": 24, "As 4p": 23, "Tl 6s": 6, "the rest": 48}}, "structure": {"cell": {"a": 6.706, "b": 15.328, "c": 6.865}, "sites": [["K", "8j", 0.2443, 0.1735, 0], ["Na", "4a", 0, 0, 0.25], ["Tl", "4b", 0.5, 0, 0.25], ["As", "8j", 0.2268, 0.3952, 0]], "relaxed_in": "r²SCAN+rVV10", "starting_structure": "a calculated one from the Open Quantum Materials Database"}, "ground_state": {"method": "r²SCAN+rVV10", "program": "our DFT code", "energy_above_hull_meV_per_atom": 0, "magnetic_order": "none"}, "notes_on_the_results": {"notes": ["Part of Tl 6p lies far down, among the s bands, which pull its lower mark down to −10.2 eV, and can pull its centre too, which comes out at −3.92 eV, so neither is given as a value.", "The highest energy at which K 3p holds most of the states is −14.52 eV, and the next band begins 2.40 eV above that."]}, "run_times": {"this_property": ["Our DFT code, r²SCAN+rVV10 single point with density of states (12 atoms, 5×5×5 k-mesh, 9×9×9 k-mesh for the density of states): 35 s on 16 vCPUs (Intel Xeon)."]}}